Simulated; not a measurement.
{"step": "Ti(N(CH3)2)2Cl2* → Ti(CH3NCH2)(N(CH3)2)Cl2* + H*", "covered_by": "C2H5*, 8 in the cell, or 5.8 a nm²", "face": "γ-TiAl(110)", "about": "Part of a network of reactions for the thermal atomic layer deposition of TiAl on itself. The slab was cut from the crystal at rev-vdW-DF2's lattice (a = 2.808, c = 4.064 Å), and is 8.4 Å thick, with its lowest 57% of atoms held and Al outermost. Its indices are those of the usual four-atom cell, whose a is √2 times that one. In rev-vdW-DF2 it had the lowest surface energy, by only 1 to 3%, of 8 endings of 5 low-index faces that aren't polar, each in its smallest cell, at chemical potentials midway between those of the film's equilibria with its two neighbouring solids. In rev-vdW-DF2's tests of this slab with Cl, CO and an adatom, a finer k-mesh than the energies' moved an energy of adsorption by up to 0.02 eV (1.3%), a wider cell (where the site was the same) by 0.02 eV (1.4%), and more held layers by 0.09 eV (6.0%), where the percentages are of those energies' mean size. The film is taken to be this form of the crystal, though it may grow in another, or be amorphous. The clean slab has no moment in rev-vdW-DF2, but r²SCAN+rVV10 has a magnetic state that is 5 meV an atom lower, which isn't used.", "method": "Plane-wave PAW DFT in our DFT code. rev-vdW-DF2 made the structures and vibrations, from starts that learned potentials proposed, and r²SCAN+rVV10, optB88-vdW and RPBE are single points on those structures. optB88-vdW is close kin to rev-vdW-DF2, so their agreement shows little. RPBE has no dispersion, so it binds large fragments too weakly, to the slab and to each other. A star marks what is adsorbed. Energies are electronic, with no zero-point energy unless they say so. PET-MAD ran with D3 dispersion. The slab is Al48Ti36, with its lowest 48 atoms held, in a cell of 1.37 nm² by 30 Å, with a dipole correction. Its k-mesh is 2×2 shifted for structures and 3×3 for energies, which are extrapolated from a Gaussian smearing of 0.2 eV. Each energy had a search for lower electronic states. rev-vdW-DF2's also tested for a magnet, and the other methods have spin only where it found one. In a bond or a structure the slab's atoms are marked (s) and the layer's (l), and z is from the slab's highest atom under the layer alone. Atoms count as bonded within 1.22 times the sum of their covalent radii plus 0.1 Å, and hollows of different stacking aren't told apart. Wavenumbers are with the slab held still, so by the reduced mass the stretch of a bond to one of its atoms is too low, by up to about half where that atom is much the lighter. The layer is held still too, so the stretch of a heavy atom's bond to one of its light atoms can be several times too low. The layer's copies are spectators, and whatever the equation names is added to them. Every structure has that same count, which stay whole on the slab but are arranged anew, and its energy is taken against the layer alone, as its own search arranged it, which needn't be the lowest way. What is added can squeeze the spectators into the rest of a small cell, which can cost more than on a wide face at this coverage. Only a metal atom that is added, bare or in a complex, may bond to spectators, and not if one of its ligands is their like. Any other bond to one counts as another species, and so as another step. Whether such a layer would form, or last at a process's temperature, isn't tested here. Each reactant and product is at its lowest found, in a cell of its own with the whole layer. But Ti(N(CH3)2)2Cl2* was sought by landing the free molecule, so a lower form may lie behind a barrier. A path may pass through such a form, and the values still count from the given one.", "the_layer_alone_in_rev-vdW-DF2": {"copies_by_their_bonds": {"C to 1 Al": 6, "C to 1 Al and 2 Ti; H to 1 Ti (×2)": 2}, "it_rebuilds_the_face": "It moves atoms of the slab by up to about 1.4 Å."}, "search": "The learned potential PET-MAD began 18 scans and 40 guesses with the bonds half made, tried tops in 112 further arrangements of the spectators, and refined the lowest. DFT tried 3 of its lowest paths, and a lower one may exist. Moves between sites, of the spectators too, are taken to be faster than the step.", "known_errors": ["Against 15 barriers of small molecules on Ru, Rh, Ir and NiAl, derived from measurements (three are those of functionals that match molecular beams, one of them RPBE), the mean absolute error was 0.41 eV (46% of the mean size) in rev-vdW-DF2, 0.50 (55%) in r²SCAN+rVV10, 0.35 (39%) in optB88-vdW and 0.16 (18%) in RPBE. On average rev-vdW-DF2 put the 7 from the gas 0.56 eV (77%) too low, the 5 splittings on the surface 0.29 eV (31%) too low and the 3 recombinations 0.28 eV (22%) too high. In rev-vdW-DF2, 29 differences between them of over 0.2 eV (0.87 on average) were 58% off, and 86% had the right sign. So rev-vdW-DF2 missed our pass mark (0.2 eV and 25%, with differences under 50% off and 85% right in sign). RPBE met it. Trends between faces are barely tested. No measured case had a halogen, a precursor or a large ligand, or was on Mo or a silicide.", "In all 26 whole reactions that were checked against tabulated enthalpies (of metal halides, carbonyls and RuO₄), all four methods put the way from the gaseous precursor to the film too far uphill, by a mean 1.6 to 1.9 eV a molecule (47% to 57% of the mean size). Their spread doesn't show this error, and how it's shared among the steps is unknown.", "That check is of clean faces. Among spectators only two values were checked, water's binding among O on Ru and CO's barrier to burning among O on Rh (with 0.44 of a layer, against the measured 0.5), and the mean absolute error was 0.18 eV (20% of the mean size) in rev-vdW-DF2, 0.33 (37%) in r²SCAN+rVV10, 0.18 (21%) in optB88-vdW and 0.27 (30%) in RPBE. These are too few for a pass.", "A lower arrangement may exist. A fragment that is no step's reactant has seldom had such a start.", "Of 161 random states and tops on covered faces, a search twice as long from another seed found one lower by over 0.1 eV for 29 (18%), by 1.12 eV at most, and only a higher one for 25. It found one for 1 of the 2 that had none.", "In 14 random cases with no spin in the narrower cells, VASP's r²SCAN+rVV10 gave the saddles' heights over their two ends within 0.008 eV of this program's on average (1.0% of their mean size), and 0.04 eV at worst."], "outcome": "The top is a saddle that was converged on DFT's forces, with a negative curvature along its mode. DFT relaxations from its two sides gave the structures before and after it. Those could stop at 0.05 eV/Å, so either may be a shelf and no true minimum.", "top_above_the_reactants_eV": {"covered": {"rev-vdW-DF2": 2.02, "r²SCAN+rVV10": 2.08, "optB88-vdW": 2.02, "RPBE": 2.74, "range": "0.72 eV, 33% of their mean size (0.06 eV without RPBE)"}, "clean": {"rev-vdW-DF2": 1.35, "r²SCAN+rVV10": 1.41, "optB88-vdW": 1.42, "RPBE": 1.48}}, "top_above_the_free_molecule_eV": {"covered": {"rev-vdW-DF2": 1.45, "r²SCAN+rVV10": 1.49, "optB88-vdW": 1.21, "RPBE": 3.01, "range": "1.80 eV, 101% of their mean size (0.28 eV without RPBE)", "signs": "agree"}, "clean": {"rev-vdW-DF2": -0.97, "r²SCAN+rVV10": -1.1, "optB88-vdW": -0.99, "RPBE": 1.05}}, "rise_of_the_top_from_the_clean_face_eV": {"rev-vdW-DF2": 2.42, "r²SCAN+rVV10": 2.59, "optB88-vdW": 2.2, "RPBE": 1.96, "range": "0.63 eV, 27% of their mean size (0.39 eV without RPBE)", "signs": "agree"}, "rates": {"about": "By transition-state theory, at kT/h over the highest in free energy of the top and the two sides, with no tunnelling, diffusion or count of equivalent paths. Where two fragments meet, a constant is per site, and is to be multiplied by both coverages. The adsorbate's atoms vibrate harmonically on a rigid slab, with imaginary modes and those under 50 cm⁻¹ raised to that, which understates the entropy of what is loosely bound. They leave out the layer's own vibrations and the entropy of its arrangements. The products apart have no energy here, so no rise to them is counted.", "°C": [200, 300, 400], "forward": {"rev-vdW-DF2_zero_point_change_to_the_top_eV": -0.17, "rev-vdW-DF2_prefactor_over_the_top_at_300_°C_per_s": "6.8e+11", "log10_rate_constant_per_s": {"rev-vdW-DF2": [-7.9, -4.4, -1.9], "r²SCAN+rVV10": [-8.6, -5.0, -2.4], "optB88-vdW": [-7.9, -4.4, -1.9], "RPBE": [-15.6, -10.8, -7.3], "range": [7.7, 6.4, 5.4], "range_without_RPBE": [0.7, 0.6, 0.5]}}, "from_the_gas": {"about": "Of an ideal gas that is trapped at every collision, and then either leaves or takes this step, on 15 sites a nm². It assumes a free way to where the path begins, which may be a ready hole in the layer, so the real chance may be orders of magnitude lower.", "collisions_per_site_and_s_at_10_Pa": [5600.0, 5100.0, 4700.0], "log10_chance_per_collision_if_the_way_in_is_free": {"rev-vdW-DF2": [-20.1, -17.5, -15.6], "r²SCAN+rVV10": [-20.5, -17.8, -15.9], "optB88-vdW": [-17.6, -15.4, -13.8], "RPBE": [-36.7, -31.2, -27.2], "range": [19.1, 15.8, 13.4], "range_without_RPBE": [2.9, 2.4, 2.1]}}}, "in_rev-vdW-DF2": {"apart": {"Ti(N(CH3)2)2Cl2*": "it lies clear of the slab"}, "along_the_path": {"before": {"eV_against_the_top_on_the_structures_mesh": -1.98, "parting_C16–H19_Å": 1.11, "bonded": "it lies clear of the slab"}, "top": {"eV_against_the_top_on_the_structures_mesh": 0.0, "parting_C16–H19_Å": 1.95, "bonded": "H to 1 Al"}, "after": {"eV_against_the_top_on_the_structures_mesh": -0.16, "parting_C16–H19_Å": 3.01, "bonded": "H to 1 Al"}}, "at_the_top": {"bonds_to_the_slab_Å": {"H19–Al(s)": [1.79]}, "own_bonds_Å": {"Ti1–N6": 1.87, "C2–N6": 1.46, "N6–C7": 1.46, "Ti1–N15": 2.01, "C11–N15": 1.46, "N15–C16": 1.33, "Ti1–Cl20": 2.24, "Ti1–Cl21": 2.24}, "bader_charge_e": -0.31, "bader_charges_e": {"Ti1": 1.89, "C2": 0.33, "N6": -1.1, "C7": 0.33, "C11": 0.32, "N15": -1.2, "C16": 0.51, "Cl20": -0.6, "Cl21": -0.59}, "work_function_eV": {"the_layer_alone": 4.12, "with_it": 4.11}, "moment_of_the_cell_μB": 0.27, "wavenumbers_cm-1": "382i 33 34 42 59 66 76 83 107 112 117 125 143 155 169 194 198 209 285 297 322 330 356 407 451 538 565 590 692 795 937 946 1035 1047 1060 1085 1092 1099 1126 1225 1241 1354 1386 1394 1410 1417 1429 1432 1437 1441 1454 1482 2891 2899 2931 2938 2954 2999 3013 3025 3027 3041 3176", "to_the_nearest_spectators_Å": ["H17–H(l) 1.75", "H18–H(l) 1.94", "H9–H(l) 2.19"], "structure_Å": "Ti1 0.00 0.00 5.32; C2 -1.92 2.06 6.10; H3 -2.43 2.72 5.37; H4 -0.97 2.53 6.39; H5 -2.56 1.99 7.00; N6 -1.70 0.74 5.53; C7 -2.94 0.05 5.21; H8 -3.56 -0.09 6.11; H9 -3.53 0.63 4.48; H10 -2.73 -0.94 4.77; C11 1.22 2.50 4.10; H12 0.84 2.83 5.07; H13 0.67 3.04 3.31; H14 2.29 2.76 4.04; N15 1.03 1.05 3.95; C16 1.86 0.38 3.17; H17 1.76 -0.70 3.16; H18 2.84 0.80 2.90; H19 1.62 0.30 1.24; Cl20 -0.08 -2.19 4.87; Cl21 1.17 0.43 7.17; Al(s) 1.83 0.08 -0.52; H(l) 1.70 -1.97 1.95; H(l) 3.82 2.15 1.91; H(l) -4.62 1.73 2.92"}}, "notes": ["Ti(N(CH3)2)2Cl2* is bound differently on the clean face (Ti to 4 Al and 1 Ti; N to 1 Al (×2); Cl to 1 Al (×2)), so the two faces' values are of unlike states.", "The two faces' tops are bound in unlike ways, so their difference includes a change of path.", "In RPBE the reactant lies above the free molecule at this structure, so barriers and rates from that state mean little there."], "doubts": ["Some of these results are doubtful; see the notes after them."], "notes_on_the_results": {"doubts": ["Ti(N(CH3)2)2Cl2*, with the layer, moves an atom of the slab by about 1.43 Å, so it doesn't simply lie on the face as that was cut.", "The top, with the layer, moves an atom of the slab by about 1.45 Å, so it doesn't simply lie on the face as that was cut.", "The top has a moment, but r²SCAN+rVV10 would make the whole slab a magnet. So that method ran without spin, and its energy includes rev-vdW-DF2's change with spin, of -0.01 eV."]}, "run_times": ["a search for a fragment's layers with the learned potential PET-MAD (182 atoms): 8,131 s on 16 vCPUs (AMD EPYC).", "anneals by molecular dynamics, and relaxations with a learned potential, and not DFT (140 atoms): 118 s on one shared H100.", "relaxations with a learned potential, and not DFT (140 atoms): 3 s on one shared H100.", "rev-vdW-DF2 relaxation of a slab in our DFT code, 5 runs (140 atoms): 117 to 623 s each on 16 vCPUs (AMD EPYC, Intel Xeon).", "rev-vdW-DF2 single point on a slab in our DFT code, with a search for lower electronic states, 4 runs (140 to 161 atoms): 36 to 597 s each on 16 vCPUs (AMD EPYC, Intel Xeon).", "a search for a fragment's poses with the learned potential PET-MAD (105 atoms): 1,780 s on 16 vCPUs (AMD EPYC).", "a search for a step's saddles with the learned potential PET-MAD, 2 runs (105 to 161 atoms): 1,109 to 4,905 s each on 16 vCPUs (AMD EPYC).", "a search for a fragment's poses among spectators with the learned potential PET-MAD (161 atoms): 2,265 s on 16 vCPUs (Intel Xeon).", "rev-vdW-DF2 search for a saddle and its ends in our DFT code, with the learned potential PET-MAD choosing the steps (161 atoms): 3,582 s on 16 vCPUs (Intel Xeon).", "r²SCAN+rVV10 single point on a slab in our DFT code, with a search for lower electronic states, 2 runs (140 to 161 atoms): 285 to 547 s each on 16 vCPUs (Intel Xeon).", "optB88-vdW single point on a slab in our DFT code, with a search for lower electronic states (140 atoms): 178 s on 16 vCPUs (Intel Xeon).", "RPBE single point on a slab in our DFT code, with a search for lower electronic states (140 atoms): 67 s on 16 vCPUs (AMD EPYC).", "rev-vdW-DF2 single point on a slab in our DFT code, with a search for lower electronic states (161 atoms): 247 s on 32 vCPUs (Intel Xeon).", "optB88-vdW single point on a slab in our DFT code, with a search for lower electronic states (161 atoms): 304 s on 32 vCPUs (Intel Xeon).", "RPBE single point on a slab in our DFT code, with a search for lower electronic states (161 atoms): 611 s on 32 vCPUs (Intel Xeon).", "rev-vdW-DF2 force constants of an adsorbate by finite differences in our DFT code, 4 runs (161 atoms): 1,186 to 3,280 s each on 16 vCPUs (AMD EPYC, Intel Xeon)."]}